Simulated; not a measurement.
{"formula": "MnPtPuO6", "space_group": "C2/c", "property": "magnetic ordering temperature, exchange couplings and magnons", "method": {"name": "r²SCAN+U (U = 1.7 eV on Mn and 1 eV on Pu) fit to collinear orders' energies, with a classical Monte Carlo", "program": "The DFT code and UppASD 6.0.2", "known_error": "On oxides and fluorides with a U it was mostly too low, and came within a quarter of the measured ordering temperature for 7 of 9 in our first test but only 1 of 11 in a second, where it gave 0.1 to 2 times the measured one, and it was far too high for a ferromagnetic iodide."}, "notes": ["The couplings are from the energies of collinear orders, with the relaxed crystal held. 23 runs were made, in cells of up to 36 atoms. The k-meshes have 48 to 108 points.", "The Curie–Weiss temperature is much rougher than an ordering temperature, and can have the wrong sign where couplings compete.", "With a U the couplings and magnons may still be too strong. Classical spins order too low, which can hide that in the temperature.", "The remaining notes are on the crystal's structure and ground state.", "In our tests on oxides, the gap in r²SCAN with a U missed measured ones by 0.5 eV on average, and was about as often too wide as too narrow.", "r²SCAN+U can choose the wrong magnetic order, or give one to a crystal that really has none.", "With a U, an order of the d orbitals can distort a crystal far more than it really does."], "caution": "Some of these results are doubtful; see the notes after them.", "structure": {"cell": {"a": 5.367, "b": 8.849, "c": 8.942, "beta": 93.42}, "sites": [["Mn", "4a", 0, 0, 0], ["Pt", "4e", 0, 0.3293, 0.25], ["Pu", "4e", 0, 0.6652, 0.25], ["O", "8f", 0.1434, 0.1646, 0.121], ["O", "8f", 0.1533, 0.4889, 0.1273], ["O", "8f", 0.1749, 0.1622, 0.6232]], "relaxed_in": "r²SCAN+U (U = 1.7 eV on Mn and 1 eV on Pu)", "starting_structure": "a calculated one from the Alexandria database"}, "values": {"curie_temperature_K": null}, "ground_state": {"method": "r²SCAN+U", "program": "dft", "energy_above_hull_meV_per_atom": 192, "magnetic_order": "ferromagnetic"}, "notes_on_the_results": {"notes": ["Because of the f moments of Pu, none of the figures below is given as a value.", "They are fitted to E = −Σ J e·e over pairs of unit vectors, so a positive J favours parallel spins. There are 16 couplings, out to 7.2 Å, which take in those of longer bonds. Of the couplings, 2 are too small to tell from none, and taken as none. The fit has no separate term for 4 bonds within that reach, the shortest at 6.41 Å, so their couplings are either missing or taken in by others. The fit misses the energies by 0.04 meV per spin, where those energies span 26 meV per spin. The spins are Mn 4.0 and Pu 3.0 μB, by the orders' net moments. Spin–orbit coupling is left out, and the functional describes the f moments of Pu badly, so what follows may be far from the truth.", "The chief couplings in meV, each with the first atom's number of such neighbours: Mn–Pu +3.49 (2 at 3.69 Å), +3.04 (2 at 3.71 Å), +6.59 (2 at 3.88 Å), −0.26 (2 at 6.30 Å); Mn–Mn +2.90 (2 at 4.47 Å), +1.11 (2 at 5.17 Å), −1.00 (2 at 5.17 Å), −1.03 (2 at 5.37 Å), +2.28 (4 at 6.73 Å), −0.54 (2 at 6.78 Å); Pu–Pu −0.07 (4 at 5.17 Å), +0.34 (2 at 5.29 Å), +0.09 (2 at 5.34 Å), −0.15 (2 at 5.56 Å).", "All of one atom's couplings add up to: Mn +37.7, Pu +26.0 meV.", "In the model this order is stable against every small turn, so no spiral, canting or other order lies lower.", "In a classical Monte Carlo (UppASD) it orders at 93 K, against 126 K in mean field. The Curie–Weiss temperature is +126 K for these classical spins.", "Magnons, by UppASD's linear spin-wave theory without anisotropy: their band is 30 meV wide, and the stiffness D of ħω = Dq² is 52 meV Å², the geometric mean of three principal values that run from 38 to 78. That is an exchange stiffness A of 1.4 pJ/m.", "The fit has strong couplings of opposite signs at about 5.2 Å. They may stand in for a longer bond that it lacks, in which case its ordering temperature and magnons may be far off.", "With the same couplings, quantum spins that all had one S would have mean-field and Curie–Weiss temperatures (S + 1)/S times as large as these classical ones. But the model's moments differ in size, and if the real spins do too, no such factor holds.", "The remaining notes are on the crystal's structure and ground state.", "The crystal's relaxation began in space group P-31c with 18 atoms in the primitive cell, and didn't keep that symmetry.", "The ground state's moments on plutonium are the spins alone, without the orbital moments that spin–orbit coupling brings. The real moments on plutonium, and their order, may be quite different, or they may vanish.", "The gap depends on the magnetic order: on the k-points of the final runs in r²SCAN+U, an order with opposed spins at +9.8 meV per Mn or Pu atom has a gap about 0.4 eV wider than the given order's."]}, "run_times": {"this_property": ["r²SCAN+U single point, 23 runs (spin-polarised): from 35 s (18 atoms, 108 k-points) to 4.0 min (36 atoms, 48 k-points) on 16 vCPUs, summing to 43 min.", "UppASD, classical Heisenberg Monte Carlo temperature scan with the model's ground state and spin waves (4 spins and 40 couplings per cell, supercells of some thousands of spins): 24 s on 16 vCPUs (AMD EPYC).", "Together these used 12 vCPU-hours."]}}